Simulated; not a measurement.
{"formula": "Sc5CoIn4", "space_group": "P4/mmm", "property": "plasma frequency and Fermi velocity", "method": {"name": "r²SCAN", "program": "The DFT code and BoltzTraP2 26.3.1", "known_error": "In our tests on 28 metals, its plasma frequencies missed the measured ones by 13% in the median and were mostly too high, most of all in the magnets Fe and FeSn, at 1.7 and 2.6 times the measured."}, "notes": ["BoltzTraP2 interpolated the bands from 264 irreducible k-points. The sums over the Fermi surface are at 300 K, without spin–orbit coupling. The plasma frequency is Drude's, unscreened. All electrons are taken to have one mean free path λ, which isn't calculated. Correlations that make electrons heavier are left out.", "These are the figures of the magnetic order that is given, and can change much with that order.", "The remaining notes are on the crystal's structure and ground state.", "r²SCAN puts the magnetic metals Cr, Fe and Co too low in energy beside many of their compounds, so one that has been made can seem unstable, most of all where that element is among its competing phases.", "r²SCAN can give a metal moments that are too large, or that the real one lacks, and can choose the wrong order."], "caution": "The crystal's structure or ground state is in some doubt; see the notes after the results.", "values": {"plasma_frequency_eV": 3.76, "rms_fermi_velocity_1e5_m_per_s": 5.12, "resistivity_times_mean_free_path_1e-16_ohm_m2": 20.5, "lowest_plasma_frequency_eV": 2.67, "highest_plasma_frequency_eV": 4.2, "resistivity_times_mean_free_path_along_best_axis_1e-16_ohm_m2": 16.6, "resistivity_times_mean_free_path_along_worst_axis_1e-16_ohm_m2": 38.8, "spin_polarisation_of_current_percent": -41}, "structure": {"cell": {"a": 3.249, "c": 19.94}, "sites": [["Sc", "1a", 0, 0, 0], ["Sc", "2g", 0, 0, 0.2141], ["Sc", "2g", 0, 0, 0.4247], ["Co", "1d", 0.5, 0.5, 0.5], ["In", "2h", 0.5, 0.5, 0.1069], ["In", "2h", 0.5, 0.5, 0.3188]], "relaxed_in": "r²SCAN", "starting_structure": "a calculated one from the Alexandria database"}, "ground_state": {"method": "r²SCAN", "program": "dft", "energy_above_hull_meV_per_atom": 3, "magnetic_order": "ferrimagnetic", "kind_of_order_is_decided_in_this_method": false}, "notes_on_the_results": {"notes": ["The plasma frequency is 4.20 eV in the ab plane and 2.67 along c, with a root mean square of 3.76.", "The resistivity times λ is 16.6 × 10⁻¹⁶ Ω m² in the ab plane and 38.8 along c, with a harmonic mean of 20.5.", "The mean plasma frequency is 2.03 eV for the majority spin and 3.16 eV for the minority spin, which add in squares. In these sums the two spins have 0.28 and 0.15 states per eV and atom, with root-mean-square velocities of 3.44 and 7.26 × 10⁵ m/s. With one relaxation time, the current's spin polarisation is 41%, in favour of the minority spin.", "The remaining notes are on the crystal's structure and ground state.", "The magnetic order is undecided, since the lowest states are too close to rank with confidence."]}, "run_times": {"this_property": ["r²SCAN single point with band energies, 5 runs (10 atoms, 484 k-points, spin-polarised): from 19 s (bands at 56 k-points) to 39 s (bands at 320 k-points) on 16 vCPUs (AMD EPYC), summing to 2.3 min.", "BoltzTraP2, band interpolation and Boltzmann transport, 3 runs (10 atoms, 17 bands): from 11 s (56 irreducible k-points) to 16 s (264 irreducible k-points) on 4 vCPUs (AMD EPYC), summing to 38 s.", "Together these used 39 vCPU-minutes."]}}